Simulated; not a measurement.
{"formula": "Na2MgP2O7", "space_group": "R32", "property": "refractive index and optical absorption", "method": {"name": "r²SCAN by independent particles, moved to HSE06's gap, without excitons, local fields, phonons or spin–orbit coupling", "program": "dft", "known_error": "In our tests on 54 crystals with direct gaps over 1.2 eV, it missed the refractive index measured below the gap by 3% on average, while Abbe numbers were about a quarter too high, and absorption near the edge was often only half the measured."}, "notes": ["The onsets share the error of HSE06's gap. In our tests on 19 crystals other than halides to which it gave over 6 eV, HSE06 missed the measured gap, mostly an edge of absorption, by 0.65 eV on average, and was usually too narrow.", "The remaining notes are on the crystal's structure and ground state.", "The gap in r²SCAN is typically 20 to 30% too narrow, by our tests."], "caution": "The crystal's structure or ground state is in some doubt; see the notes after the results.", "structure": {"cell": {"a": 5.33, "c": 19.538}, "sites": [["Na", "6c", 0, 0, 0.2666], ["Mg", "3a", 0, 0, 0], ["P", "6c", 0, 0, 0.4188], ["O", "3b", 0, 0, 0.5], ["O", "18f", 0.0224, 0.4715, 0.27]], "relaxed_in": "r²SCAN", "starting_structure": "a calculated one from the Alexandria database"}, "values": {"refractive_index_at_long_wavelengths": 1.5, "electronic_permittivity": 2.24, "refractive_index_at_589_nm": 1.51, "refractive_index_at_589_nm_by_polarisation": {"across c": 1.51, "along c": 1.5}, "birefringence_at_long_wavelengths": 0.007, "birefringence_at_589_nm": 0.008, "abbe_number": 78, "onset_of_direct_absorption_at_1_per_μm_eV": 6.9, "onset_above_band_gap_eV": 0.73, "onset_of_direct_absorption_at_10_per_μm_eV": 8.45, "direct_absorption_at_589_nm_per_μm": 0, "efficiency_of_an_ideal_solar_cell_0.5_μm_thick_by_direct_absorption_percent": 0.0}, "ground_state": {"method": "r²SCAN", "program": "dft", "energy_above_hull_meV_per_atom": 85, "magnetic_order": "none"}, "notes_on_the_results": {"notes": ["Every transition is moved up by 1.08 eV, which makes the least direct gap 6.18 eV, as in HSE06. That is also its band gap, to within 0.02 eV.", "The transition across r²SCAN's least direct gap, at Γ, is weak: its Kane energy 2|p|²/m is 0.03 eV, as a mean over polarisations (0.00 across c and 0.08 along c). The first transition at that point whose mean Kane energy is 1 eV or more lies 1.75 eV higher.", "Direct absorption that is under 1 per μm, but can still matter in a thick piece, begins at the least direct gap of 6.18 eV.", "Some polarisation reaches 1 per μm at 6.80 eV, and at 7.77 eV all of them do, a spread of 0.97 eV. By axis, it is first reached at 6.80 eV across c and 7.77 eV along c.", "Up to 13 eV, the mean ε₂, smoothed by 0.1 eV, has a peak of 3.4 at 11.6 eV.", "The remaining notes are on the crystal's structure and ground state.", "The crystal lies 85 meV per atom above another structure of this formula, one built by analogy with a form of Na₂MnP₂O₇, in space group P-1."]}, "run_times": {"this_property": ["HSE06 single point with band energies (12 atoms, 36 k-points, bands at 2 k-points): 22 s on 16 vCPUs (Intel Xeon).", "r²SCAN single point with independent-particle optics (12 atoms, 128 k-points, 76 bands, k·p interpolation between the k-points): 28 s on 4 vCPUs (Intel Xeon).", "r²SCAN single point with independent-particle optics (12 atoms, 128 k-points, 1 k-point for the optics, 23 empty bands): 16 s on 4 vCPUs (Intel Xeon).", "Together these used 8.8 vCPU-minutes."]}}